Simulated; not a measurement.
{"formula": "CaMnO(BO3)", "space_group": "Pnma", "property": "magnetic ordering temperature, exchange couplings and magnons", "method": {"name": "r²SCAN+U (U = 1.7 eV on Mn) fit to collinear orders' energies, with a classical Monte Carlo", "program": "The DFT code and UppASD 6.0.2", "known_error": "On oxides and fluorides with a U it was mostly too low, and came within a quarter of the measured ordering temperature for 7 of 9 in our first test but only 1 of 11 in a second, where it gave 0.1 to 2 times the measured one, and it was far too high for a ferromagnetic iodide."}, "notes": ["These values belong to the calculated collinear order, which may well not be the real one, and another order would have others.", "The couplings are from the energies of collinear orders, with the relaxed crystal held. 15 runs were made, in cells of up to 56 atoms. The k-meshes have 16 to 36 points.", "The Curie–Weiss temperature is much rougher than an ordering temperature, and can have the wrong sign where couplings compete.", "A coupling's neighbours are the number of such pairs that an atom of its first site has, on average.", "With the same couplings, quantum spins S would have mean-field and Curie–Weiss temperatures (S + 1)/S times as large as these classical ones.", "With a U the couplings and magnons may still be too strong. Classical spins order too low, which can hide that in the temperature.", "The remaining notes are on the crystal's structure and ground state.", "In our tests on oxides, the gap in r²SCAN with a U missed measured ones by 0.5 eV on average, and was about as often too wide as too narrow.", "r²SCAN+U can choose the wrong magnetic order, or give one to a crystal that really has none."], "caution": "The crystal's structure or ground state is in some doubt; see the notes after the results.", "structure": {"cell": {"a": 5.899, "b": 5.884, "c": 8.81}, "sites": [["Ca", "4c", 0.0264, 0.25, 0.341], ["Mn", "4a", 0, 0, 0], ["B", "4c", 0.1816, 0.25, 0.7303], ["O", "4c", 0.1472, 0.25, 0.0864], ["O", "4c", 0.2205, 0.25, 0.5759], ["O", "8d", 0.1608, 0.0443, 0.8058]], "relaxed_in": "r²SCAN+U (U = 1.7 eV on Mn)", "starting_structure": "a guess, made by putting other elements into another crystal's structure, and relaxing or resizing it with learned potentials"}, "values": {"curie_temperature_K": 17, "mean_field_temperature_K": 77, "curie_weiss_temperature_K": 77, "model_keeps_the_order": true, "magnon_bandwidth_meV": 22, "spin_wave_stiffness_meV_Å2": 4.5, "exchange_stiffness_pJ_per_m": 0.1, "mean_spins_with_what_they_induce_μB": {"Mn": 4.0}, "chief_couplings": [{"pair": "Mn–Mn", "distance_Å": 2.94, "neighbours": 2, "J_meV": 10.2}, {"pair": "Mn–Mn", "distance_Å": 5.3, "neighbours": 4, "J_meV": -0.13}, {"pair": "Mn–Mn", "distance_Å": 5.89, "neighbours": 2, "J_meV": -0.6}, {"pair": "Mn–Mn", "distance_Å": 5.89, "neighbours": 2, "J_meV": -0.1}, {"pair": "Mn–Mn", "distance_Å": 6.06, "neighbours": 8, "J_meV": 0.16}]}, "ground_state": {"method": "r²SCAN+U", "program": "dft", "energy_above_hull_meV_per_atom": 0, "magnetic_order": "ferromagnetic", "kind_of_order_is_decided_in_this_method": false}, "notes_on_the_results": {"notes": ["They are fitted to E = −Σ J e·e over pairs of unit vectors, so a positive J favours parallel spins. There are 7 couplings, out to 6.6 Å, which take in those of longer bonds. Of the couplings, 1 is too small to tell from none, and taken as none. The fit misses the energies by 0.04 meV per spin, where those energies span 22 meV per spin.", "All of one atom's couplings add up to: Mn +19.9 meV.", "In the model this order is stable against every small turn, so no spiral, canting or other order lies lower.", "The magnons are from linear spin-wave theory without anisotropy. Their stiffness is the geometric mean of three principal values that run from 0.68 to 36 meV Å².", "The remaining notes are on the crystal's structure and ground state.", "The magnetic order is undecided, since the lowest states are too close to rank with confidence.", "The gap depends on the order: in r²SCAN+U and on the same k-points, another state, with opposed spins and no net moment, has a gap that is 0.20 eV wider."]}, "run_times": {"this_property": ["r²SCAN+U single point, 14 runs (spin-polarised): from 11 s to 49 s (both of those: 28 atoms, 36 k-points) on 16 vCPUs (AMD EPYC), summing to 6.5 min.", "r²SCAN+U single point (28 atoms, 36 k-points, spin-polarised): 31 s on 4 vCPUs (AMD EPYC).", "UppASD, classical Heisenberg Monte Carlo temperature scan with the model's ground state and spin waves (4 spins and 36 couplings per cell, supercells of some thousands of spins): 23 s on 16 vCPUs (AMD EPYC).", "Together these used 1.9 vCPU-hours."]}}